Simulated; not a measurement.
{"formula": "Sr2HfO4", "space_group": "I4/mmm", "property": "infrared spectrum", "method": {"name": "r²SCAN, from the harmonic vibrations at Γ and the Born charges", "program": "dft", "known_error": "In our tests of r²SCAN on 200 measured infrared and Raman lines of 41 crystals, half of the frequencies were within 1.6% and nine in ten within 7%, soft ones worst, but no intensity was compared with a measurement."}, "notes": ["By symmetry, the optical modes are 2A1g + 2Eg, seen in Raman spectra alone; 3A2u + 4Eu, seen in infrared spectra alone; and B2u, seen in neither.", "Only a few kinds of bond are examined in naming a mode's motion, so it may also stretch others.", "The lines are at their harmonic, transverse frequencies. Stability away from Γ wasn't calculated. Intensities are areas, averaged over directions and for a mole of the formula as it's written. A relative one has the largest as 100, and is null where symmetry forbids the line. Brackets give the direction of the field that is absorbed. Only the main shares of the kinetic energy are given.", "The values leave out spin–orbit coupling.", "The remaining notes are on the crystal's structure and ground state.", "The gap in r²SCAN is typically 20 to 30% too narrow, by our tests."], "caution": "The crystal's structure or ground state is in some doubt; see the notes after the results.", "structure": {"cell": {"a": 4.09, "c": 12.745}, "sites": [["Sr", "4e", 0, 0, 0.3526], ["Hf", "2a", 0, 0, 0], ["O", "4c", 0, 0.5, 0], ["O", "4e", 0, 0, 0.1643]], "relaxed_in": "r²SCAN", "starting_structure": "a calculated one from the Materials Project"}, "values": {"infrared_active_lines": 7, "strongest_line_cm-1": 615, "its_intensity_km_per_mol": 1766, "total_intensity_km_per_mol": 6558, "highest_polar_longitudinal_frequency_cm-1": 735, "lines": [{"frequency_cm-1": 60, "symmetry": "Eu (⊥ c)", "relative_intensity": 67, "raman_active": false, "kinetic_energy": "O 53%, Sr 40%"}, {"frequency_cm-1": 77, "symmetry": "Eg", "relative_intensity": null, "raman_active": true, "kinetic_energy": "Sr 92%"}, {"frequency_cm-1": 154, "symmetry": "Eu (⊥ c)", "relative_intensity": 2, "raman_active": false, "kinetic_energy": "O 59%, Hf 24%, Sr 17%"}, {"frequency_cm-1": 163, "symmetry": "A2u (∥ c)", "relative_intensity": 9, "raman_active": false, "kinetic_energy": "Sr 56%, Hf 32%"}, {"frequency_cm-1": 205, "symmetry": "A1g", "relative_intensity": null, "raman_active": true, "kinetic_energy": "Sr 100%"}, {"frequency_cm-1": 205, "symmetry": "Eu (⊥ c)", "relative_intensity": 79, "raman_active": false, "kinetic_energy": "O 75%, Hf 24%"}, {"frequency_cm-1": 230, "symmetry": "B2u", "relative_intensity": null, "raman_active": false, "kinetic_energy": "O 100%"}, {"frequency_cm-1": 233, "symmetry": "Eg", "relative_intensity": null, "raman_active": true, "kinetic_energy": "O 92%"}, {"frequency_cm-1": 284, "symmetry": "A2u (∥ c)", "relative_intensity": 70, "raman_active": false, "kinetic_energy": "O 75%, Hf 25%"}, {"frequency_cm-1": 489, "symmetry": "A2u (∥ c)", "relative_intensity": 45, "raman_active": false, "kinetic_energy": "O 98%", "motion": "stretches Hf–O"}, {"frequency_cm-1": 602, "symmetry": "A1g", "relative_intensity": null, "raman_active": true, "kinetic_energy": "O 100%", "motion": "stretches Hf–O"}, {"frequency_cm-1": 615, "symmetry": "Eu (⊥ c)", "relative_intensity": 100, "raman_active": false, "kinetic_energy": "O 98%", "motion": "stretches Hf–O"}]}, "ground_state": {"method": "r²SCAN", "program": "dft", "energy_above_hull_meV_per_atom": 25, "magnetic_order": "none"}, "notes_on_the_results": {"notes": ["The Born charges, as means over directions and each element's atoms, are 2.45 for Sr, 5.40 for Hf and −2.58 for O. A line's dipole needn't follow from the mean Born charges, since their principal values run from −4.49 to −1.68 for O.", "The remaining notes are on the crystal's structure and ground state.", "Another structure of this formula, one from the Materials Project in space group P4_2/ncm, lies 13 meV per atom below the crystal."]}, "run_times": {"this_property": ["r²SCAN DFPT Γ-point phonons, permittivity and Born charges with their ground state (7 atoms, 100 k-points, further k-points of its own for the field's response): 38 s on 4 vCPUs (AMD EPYC)."]}}